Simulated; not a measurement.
{"formula": "LaBi5O9", "space_group": "Cm", "property": "one free layer's structure and bands, and the energy to peel it off the crystal", "method": {"name": "r²SCAN+rVV10", "program": "dft", "known_error": "In our tests its exfoliation energies lay within the wide scatter of measurements for three crystals and 35% under the one measurement for a fourth, the gaps of 11 monolayers were on average a fifth narrower than tunnelling spectra give on a substrate (which itself narrows them), and the ionisation energies of three dichalcogenides were within 0.15 eV of the usual values on a substrate, so that with the narrow gaps their affinities came out 0.4 to 0.6 eV too large, while wide-gap BN's ionisation energy was 1.5 eV too small."}, "notes": ["A layer's two faces differ, and the crystal's layers all point one way, so the free layer's energy includes that of the field across it, which the crystal lacks.", "Here k is in the reciprocal vectors of the layer's cell.", "The layer is polar, so its ionisation energies and affinities are for its lower face and then its upper one, by the heights in its structure.", "The layer's values leave out spin–orbit coupling, which can narrow a gap by up to about 1 eV, and move its edges, where they have Bi states.", "The layer was relaxed with about 14 Å of vacuum between its images, keeping its symmetry, and wasn't tested for distortions or unstable vibrations. Its cell is converged to about 0.3% by its stress, with any steps made between relaxations in fixed cells.", "The space group and the ground state are the bulk crystal's, as are the sizes of the errors in the later notes, though their warnings about the method hold for the layer too.", "The remaining notes are on the crystal's structure and ground state.", "The gap in r²SCAN+rVV10 is typically 20 to 30% too narrow, by our tests."], "caution": "Some of these results are doubtful; see the notes after them.", "values": {"exfoliation_energy_meV_per_Å2": null, "exfoliation_energy_without_relaxing_the_layer_meV_per_Å2": 94.1, "layer_band_gap_eV": null, "layer_spacing_in_the_crystal_Å": 9.08, "shortest_contact_between_layers_Å": 2.81}, "structure": {"free_layer": {"layer_group_in_its_standard_setting": "pm11", "cell": {"a": 3.944, "b": 6.977, "gamma": 90.0}, "columns": ["element", "x", "y", "height_Å"], "atoms": [["La", 0.0, 0.0929, 0.057], ["Bi", 0.0, 0.7619, -3.19], ["Bi", 0.5, 0.2601, -3.182], ["Bi", 0.5, 0.5923, 0.101], ["Bi", 0.0, 0.4427, 2.97], ["Bi", 0.5, 0.9153, 3.013], ["O", 0.0, 0.0967, -3.223], ["O", 0.5, 0.5906, -3.171], ["O", 0.0, 0.7824, -1.195], ["O", 0.5, 0.2392, -1.149], ["O", 0.0, 0.4491, 0.725], ["O", 0.5, 0.8981, 0.891], ["O", 0.5, 0.5393, 2.287], ["O", 0.0, 0.1249, 2.307], ["O", 0.0, 0.7572, 3.223]], "relaxed_in": "r²SCAN+rVV10"}, "bulk_crystal": {"cell": {"a": 18.381, "b": 3.945, "c": 6.868, "beta": 98.83}, "sites": [["La", "2a", 0, 0, 0], ["Bi", "2a", 0.1603, 0, 0.4191], ["Bi", "2a", 0.3268, 0, 0.0875], ["Bi", "2a", 0.494, 0, 0.5027], ["Bi", "2a", 0.6639, 0, 0.8799], ["Bi", "2a", 0.8231, 0, 0.6035], ["O", "2a", 0.0418, 0, 0.3732], ["O", "2a", 0.133, 0, 0.0575], ["O", "2a", 0.2248, 0, 0.7384], ["O", "2a", 0.3374, 0, 0.4284], ["O", "2a", 0.4417, 0, 0.1295], ["O", "2a", 0.5451, 0, 0.8274], ["O", "2a", 0.6304, 0, 0.541], ["O", "2a", 0.8439, 0, 0.9406], ["O", "2a", 0.9374, 0, 0.6509]], "relaxed_in": "r²SCAN+rVV10", "starting_structure": "a calculated one from the Alexandria database"}}, "ground_state": {"method": "r²SCAN+rVV10", "program": "dft", "energy_above_hull_meV_per_atom": 76, "magnetic_order": "none"}, "notes_on_the_results": {"notes": ["As the free layer relaxes it breaks or forms bonds (Bi–O goes from 2.31 to 2.72 Å), so it's no longer the crystal's layer. So the relaxed layer's figures are unreliable, and none is given as a value. Its structure is given as its runs left it.", "The layer changes its shape when it's freed, with atoms moving by up to 0.8 Å.", "The layer's gap comes out indirect, with its valence top at a point near k = (0.45, 0.5) and its conduction bottom at Γ, but by under 0.1 eV, too little for the method to settle.", "The layer's gap in HSE06 isn't given, since that is set up only for a layer with a gap of its own whose two faces' vacuum levels differ by under 0.5 eV.", "In the DFT code's r²SCAN+rVV10, with no dipole correction, the layer's gap is 1.94 eV with spin–orbit coupling and 2.13 eV without. Without the dipole correction, the field of the layer's images can move both these results, so neither can be set against the 2.04 eV that it has with that correction.", "The gap with spin–orbit coupling isn't given as a value, since its run lacks a dipole correction.", "The shortest contact between the crystal's layers is Bi–O, which may be partly a chemical bond, unlike those in the van der Waals crystals of our tests."]}, "run_times": {"this_property": ["r²SCAN+rVV10 single point, 14 runs (15 atoms): from 15 s (15 k-points, cell with vacuum) to 32 s (72 k-points) on 4 vCPUs (AMD EPYC), summing to 5.6 min.", "r²SCAN+rVV10 single point, 3 runs (15 atoms): from 9 s (72 k-points) to 23 s (24 k-points, spin-polarised, cell with vacuum) on 16 vCPUs (AMD EPYC), summing to 53 s.", "r²SCAN+rVV10 relaxation in a fixed cell, 5 runs (15 atoms, 24 k-points, cell with vacuum): from 11 s (7 steps) to 59 s (spin-polarised, 13 steps) on 16 vCPUs, summing to 2.8 min.", "r²SCAN+rVV10 single point with band energies, 6 runs (15 atoms, cell with vacuum): from 11 s (18 k-points, bands at 20 k-points) to 23 s (24 k-points, bands at 60 k-points) on 16 vCPUs (AMD EPYC), summing to 96 s.", "r²SCAN+rVV10+SOC single point with band energies, 2 runs (15 atoms, 15 k-points, cell with vacuum): 32 s (bands at 14 k-points) and 32 s (with a search for the band edges over many further k-points) on 16 vCPUs (AMD EPYC).", "Together these used 2.1 vCPU-hours."]}}